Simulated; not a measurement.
{"formula": "BaAu2SnSeS3", "space_group": "P1", "property": "large polarons", "method": {"name": "r²SCAN+rVV10, by Fröhlich's model and Feynman's solution of it, from the band masses, the Born charges and the vibrations at Γ, with the response to a field in r²SCAN", "program": "dft", "known_error": "In our tests on six simple semiconductors and halides, the electrons' coupling lay within 20% of the value that follows from measurements in five (listed by Devreese, arXiv:cond-mat/0004497) and was half of it in CuCl (whose measured phonon we took from memory), and holes, edges of d or f bands and compounds of Pb, Bi or Po weren't tested."}, "notes": ["Spin–orbit coupling is left out. Where an edge is made of the levels of Au or Sn or Se, other than s levels, it can change that carrier's mass severalfold, and the other values change with the mass.", "Masses are in electron masses, at the polar phonons' energy from each band edge, and α is the Fröhlich coupling. The model leaves out short-range forces, which can trap a carrier whatever its α.", "Here k is in the reciprocal vectors of the cell that is given."], "caution": "Some of these results are doubtful; see the notes after them.", "values": {"electron_frohlich_coupling": null, "electron_polaron_binding_meV": null, "electron_polaron_mass_m_e": null, "hole_frohlich_coupling": null, "hole_polaron_binding_meV": null, "hole_polaron_mass_m_e": null, "mean_longitudinal_polar_phonon_meV": null}, "structure": {"cell": {"a": 6.552, "b": 6.53, "c": 6.57, "alpha": 119.42, "beta": 102.71, "gamma": 105.9}, "sites": [["Ba", "1a", 0, 0, 0], ["Au", "1a", 0.3228, 0.504, 0.8239], ["Au", "1a", 0.6934, 0.4989, 0.1655], ["Sn", "1a", 0.5023, 0.0072, 0.497], ["Se", "1a", 0.5038, 0.6004, 0.4594], ["S", "1a", 0.1531, 0.0456, 0.5383], ["S", "1a", 0.496, 0.9617, 0.1053], ["S", "1a", 0.8568, 0.3851, 0.8709]], "relaxed_in": "r²SCAN+rVV10", "starting_structure": "a calculated one from the Open Quantum Materials Database"}, "ground_state": {"method": "r²SCAN+rVV10", "program": "dft", "energy_above_hull_meV_per_atom": 32, "magnetic_order": "none"}, "notes_on_the_results": {"notes": ["A polar vibration is so soft that the coupling depends on small errors in the forces. The lowest polar one lies at 36 cm⁻¹, and its kinetic energy is 65% Ba and 16% Au. Adding (2.5 meV)² to the square of each vibration's energy changes the coupling by more than our limit of 8%.", "ε∞ is 6.58 and ε₀ is 12.0, and 1/ε∞ − 1/ε₀, as a mean over directions, is 0.0688. The longitudinal polar modes that screen most lie between 5 and 42 meV. One mean stands for them only roughly. Of all this, only ε∞ counts as a value.", "Electrons, at Γ: the conductivity mass is 0.38, and α uses ⟨√m⟩² = 0.38. Summed over the polar modes, α is 1.41, and with a mean phonon of 15 meV the length √(ħ/2mω) is 26.2 Å. The polaron is bound by 20.9 meV, and its mass is 0.49. None of these numbers for the electrons counts as a value, since they rest on that soft vibration.", "Holes, at the zone-boundary point k = (0.5, −0.5, 0.5): the conductivity mass is 0.54, and α uses ⟨√m⟩² = 0.62. Summed over the polar modes, α is 1.74, and with a mean phonon of 15 meV the length √(ħ/2mω) is 20.5 Å. The polaron is bound by 26.1 meV, and its mass is 0.81. With the band's anisotropy, the coupling is taken to add to the polaron's mass as α = 2.12 would in a round band. By direction and band, the masses run from about 0.32 to 2.0 or more, so one mass stands for them only roughly. None of these numbers for the holes counts as a value, since they rest on that soft vibration.", "With so narrow a calculated gap, ε∞ and a light band's mass can be far off, and the polarons' values with them.", "The remaining notes are on the crystal's structure and ground state.", "At its size, the gap in r²SCAN+rVV10 is typically 20 to 40% too narrow, by our tests, and can be under half the real one."]}, "run_times": {"this_property": ["r²SCAN+rVV10 finite-difference Γ-point phonons with their ground state (8 atoms, 5×5×5 k-mesh): 3.0 min on 16 vCPUs (AMD EPYC).", "r²SCAN DFPT permittivity and Born charges with their ground state (8 atoms, 5×5×5 k-mesh, further k-points of its own for the field's response): 49 s on 16 vCPUs (AMD EPYC).", "r²SCAN+rVV10 single point with band energies, 2 runs (8 atoms, 5×5×5 k-mesh, bands at 189 k-points): 18 to 20 s each on 16 vCPUs (AMD EPYC).", "Together these used 71 vCPU-minutes."]}}